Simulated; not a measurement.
{"material": "HfO2 with Sn on 6.25% of the cation sites, as a (001) film at -2% biaxial strain", "series": ["HfO2 with 2 X on cation sites, in a cell of 32 formula units, as a (001) film at -2% strain: the element X changes", "Fluorite oxides with 2 Sn on cation sites, in a cell of 32 formula units, as a (001) film at -2% strain: the host changes", "HfO2 with 2 Sn on cation sites, in a cell of 32 formula units, as a (001) film: the strain changes"], "method": "Plane-wave PAW DFT in our DFT code, with static nuclei, in a neutral periodic cell of 32 formula units, Hf30Sn2O64. Structures were searched with the learned potential PET-MAD, which also proposed the steps, and relaxed on r²SCAN+rVV10's forces at the k-point (¼, ¼, ¼). Values in r²SCAN, PBEsol and LDA are each relaxed again in that functional, on its own lattice, and HSE06's are single points on the r²SCAN+rVV10 structures. Energies, gaps and charges are taken on four k-points that include Γ, after a search for lower electronic states, which also tries spin in the main method, and in the others if the gap is narrow. A gap is between the last filled and the first empty level there, a defect's included. The smooth cutoff is centred at 570 eV, or 510 eV in HSE06. The film is a bulk cell with no surfaces, whose plane is held at this strain from the same composition's stress-free polar phase (positive is tensile). It can stretch and shear out of that plane. The polar phase's long axis is a, its polar and spacer layers alternate along b, and its polar axis is c. Space groups are those of the pure oxides. Each phase was tested for a plateau by relaxing its atoms further, towards 0.001 eV/Å, and then its cell if they moved, and any fall of over 0.5 meV per formula unit was kept. The cations are in one fixed quasi-random arrangement. Coordinations are Hoppe's effective ones, with their weighted bond lengths. The search for the tetragonal phase leans against forms in which Hf and Zr lose their eighth bond, and of two searches for a sevenfold phase, one that keeps it whole is preferred to one that half collapses. Each rival phase is clamped to the same plane, in the lowest of the orientations that fit it best. The polar phase has the film's named orientation, and is listed again in its own lowest one, which is the fair match for its rivals. Lattices are in the first one's axes. The orientations that are tried follow the pure phase's shape and symmetry, so with dopants or vacancies an untried one can lie lower. The other methods keep the main one's orientations, which needn't be their lowest, as the functionals differ in how far they favour a denser one. A phase that wasn't found may last in an orientation that fits less well. Two cells' levels are lined up by the mean electrostatic potential at their O atoms. There is no vibrational, surface or interface energy.", "known_errors": ["The checks against measurements give mean differences, for r²SCAN+rVV10 unless another method is named. Our marks were set beforehand. A value's is in brackets, and changes between compositions or stresses have to be within 50% of their size, with 80% going the right way.", "The polar phase's lattice constants, against measured ones of HfO2 with Ce, Y or Zr and of ZrO2: 0.6% off on 16 values (mark 1%). This met our marks.", "The HSE06 gap, against a film of Hf0.5Zr0.5O2: 6% too high on 1 value (mark 10%). This met our marks.", "The tetragonal phase's energy over the monoclinic's at 0 K, against the heats of that change in hot HfO2 and ZrO2: 28% too high on 2 values (mark 30%); the change is 98% off. This missed our marks.", "Whether the dopants with which one lab found a high remanent polarisation (Y, La, Sr, Ba, Nd, Sm and Er) favour polar over monoclinic HfO2, at 6.25%, more than those with a low one (Al, Ga, In, Mg, Co and Ni): 42 of 42 pairs go the right way. This met our marks. The order within either group wasn't tested.", "Which way HfO2's phases move with more Y, Sr, Ba, Mg or Ce, against experiment: 5 of 6 go the right way. This met our marks. The wrong one is Mg's.", "Other dopants weren't checked, nor the effects of vacancies or strain.", "VASP's r²SCAN+rVV10 differs by 6% on 23 energies (of 36 meV per formula unit on average).", "In undoped crystals, on 33 energies (of 47 meV per formula unit on average), the differences from the RPA are 6% for r²SCAN+rVV10, 33% for r²SCAN, 13% for PBEsol, 35% for LDA and 50% for HSE06.", "A doped cell's stress-free phases are searched twice, the second time harder. So a lower form may remain.", "Another quasi-random arrangement of the dopants changed 84 energies between phases by 24% on average, and 28 meV per formula unit at most."], "doubts": ["Some of these results are doubtful; see the notes after them."], "energy_over_the_polar_phase_meV_per_formula_unit": {"monoclinic (P2₁/c)": {"r²SCAN+rVV10": -32.9, "r²SCAN": -48.9, "PBEsol": -47.5, "LDA": -36.4, "HSE06": -54.5, "methods_agree_on_the_sign": "yes"}, "antipolar orthorhombic (Pbca)": {"r²SCAN+rVV10": -47.0, "r²SCAN": -39.4, "PBEsol": -42.7, "LDA": -47.3, "HSE06": -50.9, "methods_agree_on_the_sign": "yes"}, "tetragonal (P4₂/nmc)": {"r²SCAN+rVV10": 63.1, "r²SCAN": 58.9, "PBEsol": 55.5, "LDA": 57.4, "HSE06": 44.7, "methods_agree_on_the_sign": "yes"}, "non-polar orthorhombic (Pbcn)": {"r²SCAN+rVV10": 5.4, "r²SCAN": -37.4, "PBEsol": 6.6, "LDA": 62.6, "HSE06": -72.2, "methods_agree_on_the_sign": "no"}, "best-oriented polar": {"r²SCAN+rVV10": -22.7, "r²SCAN": -20.1, "PBEsol": -21.7, "LDA": -23.5, "HSE06": -33.6, "methods_agree_on_the_sign": "yes"}}, "lowest_of_these": {"r²SCAN+rVV10": "antipolar", "r²SCAN": "monoclinic", "PBEsol": "monoclinic", "LDA": "antipolar", "HSE06": "Pbcn"}, "changes": {"from": "HfO2 with Sn on 6.25% of the cation sites, as a (001) film at 0% biaxial strain", "the monoclinic (P2₁/c) phase's energy over that of the polar phase in the film's named orientation, in meV per formula unit": {"r²SCAN+rVV10": 0.3, "r²SCAN": -2.3, "PBEsol": 0.8, "LDA": 2.5, "HSE06": -2.3, "methods_agree_on_the_sign": "no"}, "the antipolar orthorhombic (Pbca) phase's energy over that of the polar phase in the film's named orientation, in meV per formula unit": {"r²SCAN+rVV10": -30.2, "r²SCAN": -27.9, "PBEsol": -28.8, "LDA": -30.5, "HSE06": -42.8, "methods_agree_on_the_sign": "yes"}, "the tetragonal (P4₂/nmc) phase's energy over that of the polar phase in the film's named orientation, in meV per formula unit": {"r²SCAN+rVV10": -8.9, "r²SCAN": -8.2, "PBEsol": -10.6, "LDA": -11.8, "HSE06": -15.9, "methods_agree_on_the_sign": "yes", "note": "In the other case the tetragonal cell has lost many of its eighth bonds."}, "the non-polar orthorhombic (Pbcn) phase's energy over that of the polar phase in the film's named orientation, in meV per formula unit": {"r²SCAN+rVV10": -55.3, "r²SCAN": -56.9, "PBEsol": -52.1, "LDA": -51.0, "HSE06": -57.2, "methods_agree_on_the_sign": "yes"}, "the best-oriented polar phase's energy over that of the polar phase in the film's named orientation, in meV per formula unit": {"r²SCAN+rVV10": -22.7, "r²SCAN": -20.1, "PBEsol": -21.7, "LDA": -23.5, "HSE06": -33.6, "methods_agree_on_the_sign": "yes"}, "the polar phase's gap, in eV": {"r²SCAN+rVV10": 0.15, "r²SCAN": 0.13, "PBEsol": 0.13, "LDA": 0.11, "HSE06": 0.15, "methods_agree_on_the_sign": "yes"}, "the polar phase's last filled and first empty levels, in eV": {"HSE06": [0.04, 0.19]}}, "phases": {"polar orthorhombic (Pca2₁)": {"search": "PET-MAD relaxed 17 starts, of which 17 kept this phase, and r²SCAN+rVV10 refined 1.", "r²SCAN+rVV10": {"a_b_c_A": [5.13, 4.915, 5.111], "angles_deg": [90.2, 90.0, 90.0], "volume_per_cation_site_A3": 32.22, "by_element": {"Sn": {"coordination": 6.7, "bond_A": 2.105, "bader_charge_e": 2.62}, "Hf": {"coordination": 6.8, "bond_A": 2.116, "bader_charge_e": 2.73}, "O": {"coordination": 3.4, "bond_A": 2.113, "bader_charge_e": -1.36}}, "mean_anion_shifts_from_fluorite_A": {"tetragonal_along_a": 0.34, "polar_along_c": 0.297, "antipolar_along_c": 0.303}, "mean_stress_in_the_plane_GPa": -10.4, "rms_shift_from_the_pure_phase_A": 0.06}, "r²SCAN": {"a_b_c_A": [5.15, 4.927, 5.124], "angles_deg": [90.2, 90.0, 90.0]}, "PBEsol": {"a_b_c_A": [5.129, 4.917, 5.113], "angles_deg": [90.2, 90.0, 90.0]}, "LDA": {"a_b_c_A": [5.082, 4.878, 5.071], "angles_deg": [90.2, 90.0, 90.0]}, "gap_eV": {"r²SCAN+rVV10": 4.62, "r²SCAN": 4.59, "PBEsol": 3.89, "LDA": 3.93, "HSE06": 5.73}}, "monoclinic (P2₁/c)": {"search": "PET-MAD relaxed 20 starts, of which 20 kept this phase, and r²SCAN+rVV10 refined 4.", "r²SCAN+rVV10": {"a_b_c_A": [5.13, 4.915, 5.334], "angles_deg": [97.9, 90.0, 90.0], "volume_per_cation_site_A3": 33.31, "by_element": {"Sn": {"coordination": 6.4, "bond_A": 2.09, "bader_charge_e": 2.62}, "Hf": {"coordination": 6.7, "bond_A": 2.108, "bader_charge_e": 2.71}, "O": {"coordination": 3.4, "bond_A": 2.107, "bader_charge_e": -1.35}}, "mean_stress_in_the_plane_GPa": -9.7}, "r²SCAN": {"a_b_c_A": [5.15, 4.927, 5.365], "angles_deg": [97.9, 90.0, 90.0]}, "PBEsol": {"a_b_c_A": [5.129, 4.917, 5.349], "angles_deg": [98.1, 90.0, 90.0]}, "LDA": {"a_b_c_A": [5.082, 4.878, 5.296], "angles_deg": [98.2, 90.0, 90.0]}, "gap_eV": {"r²SCAN+rVV10": 4.48, "r²SCAN": 4.45, "PBEsol": 3.77, "LDA": 3.79, "HSE06": 5.58}, "last_filled_and_first_empty_levels'_shifts_from_the_polar_phase_eV": {"HSE06": [-0.07, -0.23]}}, "antipolar orthorhombic (Pbca)": {"search": "PET-MAD relaxed 18 starts, of which 18 kept this phase, and r²SCAN+rVV10 refined 1.", "r²SCAN+rVV10": {"a_b_c_A": [5.13, 4.915, 5.222], "volume_per_cation_site_A3": 32.92, "by_element": {"Sn": {"coordination": 6.8, "bond_A": 2.129, "bader_charge_e": 2.6}, "Hf": {"coordination": 6.8, "bond_A": 2.135, "bader_charge_e": 2.73}, "O": {"coordination": 3.4, "bond_A": 2.132, "bader_charge_e": -1.36}}, "mean_stress_in_the_plane_GPa": 0.6}, "r²SCAN": {"a_b_c_A": [5.15, 4.927, 5.231]}, "PBEsol": {"a_b_c_A": [5.129, 4.917, 5.222]}, "LDA": {"a_b_c_A": [5.082, 4.878, 5.18]}, "gap_eV": {"r²SCAN+rVV10": 4.53, "r²SCAN": 4.49, "PBEsol": 3.84, "LDA": 3.89, "HSE06": 5.65}, "last_filled_and_first_empty_levels'_shifts_from_the_polar_phase_eV": {"HSE06": [-0.15, -0.24]}}, "tetragonal (P4₂/nmc)": {"search": "PET-MAD relaxed 17 starts, of which 13 kept this phase, and r²SCAN+rVV10 refined 1.", "r²SCAN+rVV10": {"a_b_c_A": [5.13, 4.915, 5.252], "angles_deg": [91.2, 92.4, 90.0], "volume_per_cation_site_A3": 33.07, "by_element": {"Sn": {"coordination": 5.8, "bond_A": 2.047, "bader_charge_e": 2.61}, "Hf": {"coordination": 6.4, "bond_A": 2.115, "bader_charge_e": 2.73}, "O": {"coordination": 3.2, "bond_A": 2.112, "bader_charge_e": -1.36}}, "mean_stress_in_the_plane_GPa": -5.1, "rms_shift_from_the_pure_phase_A": 0.27, "share_of_Hf_and_Zr_with_eight_bonds_of_those_that_vacancies_allow": 0.4}, "r²SCAN": {"a_b_c_A": [5.15, 4.927, 5.281], "angles_deg": [91.2, 92.8, 90.0]}, "PBEsol": {"a_b_c_A": [5.129, 4.917, 5.249], "angles_deg": [91.3, 92.5, 90.0]}, "LDA": {"a_b_c_A": [5.082, 4.878, 5.182], "angles_deg": [91.1, 92.0, 90.0]}, "gap_eV": {"r²SCAN+rVV10": 4.94, "r²SCAN": 4.96, "PBEsol": 4.24, "LDA": 4.21, "HSE06": 6.07}, "last_filled_and_first_empty_levels'_shifts_from_the_polar_phase_eV": {"HSE06": [-0.09, 0.25]}}, "non-polar orthorhombic (Pbcn)": {"search": "PET-MAD relaxed 17 starts, of which 17 kept this phase, and r²SCAN+rVV10 refined 1.", "r²SCAN+rVV10": {"a_b_c_A": [5.13, 4.915, 5.721], "volume_per_cation_site_A3": 36.06, "by_element": {"Sn": {"coordination": 5.9, "bond_A": 2.06, "bader_charge_e": 2.62}, "Hf": {"coordination": 5.8, "bond_A": 2.076, "bader_charge_e": 2.74}, "O": {"coordination": 2.9, "bond_A": 2.075, "bader_charge_e": -1.37}}, "mean_stress_in_the_plane_GPa": -2.2}, "r²SCAN": {"a_b_c_A": [5.15, 4.927, 5.742]}, "PBEsol": {"a_b_c_A": [5.129, 4.917, 5.726]}, "LDA": {"a_b_c_A": [5.082, 4.878, 5.668]}, "gap_eV": {"r²SCAN+rVV10": 5.06, "r²SCAN": 5.01, "PBEsol": 4.33, "LDA": 4.41, "HSE06": 6.19}, "last_filled_and_first_empty_levels'_shifts_from_the_polar_phase_eV": {"HSE06": [-0.43, 0.02]}}, "best-oriented polar": {"search": "PET-MAD relaxed 18 starts, of which 18 kept this phase, and r²SCAN+rVV10 refined 1.", "r²SCAN+rVV10": {"a_b_c_A": [5.13, 4.915, 5.253], "volume_per_cation_site_A3": 33.11, "by_element": {"Sn": {"coordination": 6.5, "bond_A": 2.113, "bader_charge_e": 2.6}, "Hf": {"coordination": 6.8, "bond_A": 2.13, "bader_charge_e": 2.73}, "O": {"coordination": 3.4, "bond_A": 2.128, "bader_charge_e": -1.36}}, "mean_stress_in_the_plane_GPa": -0.5}, "r²SCAN": {"a_b_c_A": [5.15, 4.927, 5.273]}, "PBEsol": {"a_b_c_A": [5.129, 4.917, 5.252]}, "LDA": {"a_b_c_A": [5.082, 4.878, 5.204]}, "gap_eV": {"r²SCAN+rVV10": 4.51, "r²SCAN": 4.49, "PBEsol": 3.79, "LDA": 3.85, "HSE06": 5.63}, "last_filled_and_first_empty_levels'_shifts_from_the_polar_phase_eV": {"HSE06": [-0.06, -0.16]}}}, "r²SCAN+rVV10_structure_of_the_polar_phase": {"cell_A": [[10.26, 0.0, 0.0], [0.0, 9.83, 0.0], [0.0, -0.033, 10.222]], "fractional_positions": {"Sn": "0.0181 0.0076 0.0044; 0.2321 0.5073 0.2545", "Hf": "0.0169 0.0098 0.4989; 0.9839 0.2405 0.2499; 0.9831 0.2399 0.7500; 0.0175 0.5109 0.9993; 0.0156 0.5094 0.5009; 0.9829 0.7390 0.2499; 0.9835 0.7417 0.7497; 0.2345 0.0100 0.2499; 0.2323 0.0102 0.7502; 0.2663 0.2416 0.9992; 0.2675 0.2392 0.5005; 0.2329 0.5100 0.7488; 0.2666 0.7397 0.9999; 0.2664 0.7409 0.5001; 0.5163 0.0106 0.9996; 0.5173 0.0089 0.4998; 0.4840 0.2411 0.2505; 0.4834 0.2404 0.7497; 0.5161 0.5103 0.9995; 0.5169 0.5093 0.4994; 0.4833 0.7401 0.2488; 0.4830 0.7406 0.7495; 0.7332 0.0095 0.2489; 0.7337 0.0100 0.7500; 0.7670 0.2408 0.9987; 0.7668 0.2399 0.4996; 0.7331 0.5094 0.2493; 0.7332 0.5101 0.7502; 0.7662 0.7414 0.0003; 0.7665 0.7402 0.5000", "O": "0.1293 0.1463 0.1236; 0.1207 0.1485 0.3744; 0.1303 0.1480 0.6248; 0.1189 0.1479 0.8751; 0.0649 0.4138 0.1840; 0.1861 0.4126 0.4373; 0.0633 0.4137 0.6839; 0.1861 0.4137 0.9324; 0.1307 0.6479 0.1250; 0.1207 0.6461 0.3741; 0.1297 0.6486 0.6245; 0.1197 0.6482 0.8743; 0.0638 0.9127 0.1873; 0.1869 0.9138 0.4338; 0.0638 0.9137 0.6823; 0.1850 0.9138 0.9343; 0.3802 0.1046 0.1251; 0.3709 0.1010 0.3751; 0.3804 0.1015 0.6250; 0.3694 0.1029 0.8748; 0.3137 0.3370 0.1847; 0.4362 0.3361 0.4338; 0.3141 0.3365 0.6840; 0.4359 0.3371 0.9332; 0.3805 0.6029 0.1239; 0.3687 0.6010 0.3722; 0.3801 0.6024 0.6235; 0.3696 0.6023 0.8738; 0.3147 0.8379 0.1831; 0.4365 0.8346 0.4342; 0.3134 0.8366 0.6843; 0.4349 0.8377 0.9330; 0.6311 0.1481 0.1247; 0.6201 0.1473 0.3747; 0.6304 0.1475 0.6246; 0.6192 0.1482 0.8747; 0.5644 0.4132 0.1830; 0.6860 0.4126 0.4328; 0.5640 0.4133 0.6830; 0.6860 0.4139 0.9331; 0.6303 0.6479 0.1247; 0.6193 0.6472 0.3745; 0.6303 0.6475 0.6247; 0.6192 0.6484 0.8748; 0.5638 0.9136 0.1829; 0.6864 0.9128 0.4326; 0.5640 0.9130 0.6830; 0.6851 0.9137 0.9335; 0.8814 0.1011 0.1222; 0.8702 0.1018 0.3734; 0.8803 0.1021 0.6237; 0.8690 0.1036 0.8738; 0.8149 0.3355 0.1838; 0.9361 0.3362 0.4337; 0.8138 0.3369 0.6833; 0.9358 0.3383 0.9334; 0.8797 0.6015 0.1246; 0.8695 0.6015 0.3751; 0.8800 0.6025 0.6253; 0.8698 0.6047 0.8750; 0.8140 0.8362 0.1840; 0.9370 0.8353 0.4344; 0.8139 0.8371 0.6832; 0.9353 0.8384 0.9342"}}, "notes_on_the_results": {"doubts": ["The cell that is listed as tetragonal is so only on average. It has distorted with the cell's own period, and only 40% of the Hf and Zr that could have eight bonds keep them. An undistorted tetragonal phase would lie higher."]}, "run_times": ["one phase's search with PET-MAD, and its r²SCAN+rVV10 relaxations in our DFT code, 3 runs (96 atoms): 221 to 1,006 s each on 4 vCPUs (AMD EPYC).", "one phase's search with PET-MAD, and its r²SCAN+rVV10 relaxations in our DFT code, 7 runs (96 atoms): 161 to 696 s each on 8 vCPUs (AMD EPYC).", "tighter r²SCAN+rVV10 relaxations of the phases in our DFT code, 7 runs (96 atoms): 59 to 194 s each on 8 vCPUs (AMD EPYC 9755, Intel Xeon).", "one phase's r²SCAN+rVV10 relaxations in our DFT code as a clamped film, with starts and steps from PET-MAD, 6 runs (96 atoms): 184 to 422 s each on 8 vCPUs (AMD EPYC 9755, Intel Xeon).", "r²SCAN+rVV10 single points in our DFT code, with a search for lower electronic states and Bader charges (96 atoms): 2,237 s on 8 vCPUs (AMD EPYC 9755).", "the phases, bands and saddle relaxed again in r²SCAN, in our DFT code, with steps from PET-MAD (96 atoms): 2,828 s on 8 vCPUs (AMD EPYC 9755).", "tighter r²SCAN relaxations of the phases in our DFT code (96 atoms): 551 s on 8 vCPUs (AMD EPYC 9755).", "r²SCAN single points in our DFT code, with a search for lower electronic states (96 atoms): 1,470 s on 8 vCPUs (AMD EPYC 9755).", "the phases, bands and saddle relaxed again in PBEsol, in our DFT code, with steps from PET-MAD (96 atoms): 1,641 s on 8 vCPUs (AMD EPYC 9755).", "tighter PBEsol relaxations of the phases in our DFT code (96 atoms): 317 s on 8 vCPUs (AMD EPYC 9755).", "PBEsol single points in our DFT code, with a search for lower electronic states (96 atoms): 397 s on 8 vCPUs (AMD EPYC 9755).", "the phases, bands and saddle relaxed again in LDA, in our DFT code, with steps from PET-MAD (96 atoms): 2,154 s on 8 vCPUs (AMD EPYC 9755).", "tighter LDA relaxations of the phases in our DFT code (96 atoms): 378 s on 8 vCPUs (AMD EPYC 9755).", "LDA single points in our DFT code, with a search for lower electronic states (96 atoms): 260 s on 8 vCPUs (AMD EPYC 9755).", "HSE06 single points in our DFT code, with a search for lower electronic states (96 atoms): 89 s on one H100."]}